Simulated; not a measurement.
{"formula": "Rb2Mo2O7", "space_group": "P-1", "property": "refractive index and optical absorption", "method": {"name": "r²SCAN by independent particles, moved to HSE06's gap, without excitons, local fields, phonons or spin–orbit coupling", "program": "dft", "known_error": "In our tests on 54 crystals with direct gaps over 1.2 eV, it missed the refractive index measured below the gap by 3% on average, while Abbe numbers were about a quarter too high, and absorption near the edge was often only half the measured."}, "notes": ["The onsets share the error of HSE06's gap. In our tests on 35 oxides of early transition metals to which it gave over 4 eV, HSE06's gap was always wider than the measured one, mostly an edge of absorption, by 1.0 eV on average.", "Coordinates of k are in the reciprocal axes of the conventional cell.", "The remaining notes are on the crystal's structure and ground state.", "In a wide-gap oxide of Ti, V, Nb, Ta, Mo or W, the gap in r²SCAN is typically 0 to 15% below the measured edge of absorption, by our tests."], "structure": {"cell": {"a": 7.329, "b": 7.367, "c": 7.75, "alpha": 81.34, "beta": 68.96, "gamma": 86.76}, "sites": [["Rb", "2i", 0.1769, 0.3241, 0.3522], ["Rb", "2i", 0.2607, 0.8793, 0.0579], ["Mo", "2i", 0.2668, 0.4103, 0.7927], ["Mo", "2i", 0.336, 0.8483, 0.5458], ["O", "2i", 0.0173, 0.4025, 0.8343], ["O", "2i", 0.1347, 0.9542, 0.6914], ["O", "2i", 0.2315, 0.7099, 0.443], ["O", "2i", 0.3263, 0.2794, 0.9725], ["O", "2i", 0.3495, 0.6487, 0.7579], ["O", "2i", 0.3871, 0.3116, 0.5881], ["O", "2i", 0.4517, 0.0311, 0.3576]], "relaxed_in": "r²SCAN", "starting_structure": "a guess, made by putting other elements into another crystal's structure, and relaxing or resizing it with learned potentials"}, "values": {"refractive_index_at_long_wavelengths": 1.89, "electronic_permittivity": 3.56, "refractive_index_at_589_nm": 1.93, "refractive_index_at_589_nm_by_polarisation": {"at 39° from a": 1.86, "at 21° from b": 1.96, "at 54° from a": 1.97}, "birefringence_at_long_wavelengths": 0.095, "birefringence_at_589_nm": 0.11, "abbe_number": 28, "onset_of_direct_absorption_at_1_per_μm_eV": 4.94, "onset_above_band_gap_eV": 0.0, "onset_of_direct_absorption_at_10_per_μm_eV": 5.19, "direct_absorption_at_589_nm_per_μm": 0, "efficiency_of_an_ideal_solar_cell_0.5_μm_thick_by_direct_absorption_percent": 0.0}, "ground_state": {"method": "r²SCAN", "program": "dft", "energy_above_hull_meV_per_atom": 0, "magnetic_order": "none"}, "notes_on_the_results": {"notes": ["Every transition is moved up by 1.06 eV, which makes the least direct gap 4.94 eV, as in HSE06. That is also its band gap.", "The transition across r²SCAN's least direct gap, at the zone-boundary point k = (0.5, 0.5, 0.5), is weak: its Kane energy 2|p|²/m is 0.22 eV, as a mean over polarisations. The first transition at that point whose mean Kane energy is 1 eV or more lies 0.81 eV higher.", "Some polarisation reaches 1 per μm at 4.94 eV, and at 5.09 eV all of them do, a spread of 0.15 eV. The first polarisation lies at 50° from c and the last at 34° from c, 79° apart.", "Up to 12 eV, the mean ε₂, smoothed by 0.1 eV, has peaks of 6.1 at 6.4 eV and 4.2 at 9.1 eV."]}, "run_times": {"this_property": ["HSE06 single point with band energies (22 atoms, 18 k-points, bands at 7 k-points): 46 s on 16 vCPUs (Intel Xeon).", "r²SCAN single point with independent-particle optics (22 atoms, 48 k-points, 185 bands, k·p interpolation between the k-points): 40 s on 16 vCPUs (Intel Xeon).", "r²SCAN single point with independent-particle optics (22 atoms, 48 k-points, 1 k-point for the optics, 62 empty bands): 30 s on 16 vCPUs (Intel Xeon).", "Together these used 31 vCPU-minutes."]}}